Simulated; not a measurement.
{"formula": "Rb2Mg3SiAs4", "space_group": "C222", "property": "effective masses", "method": {"name": "r²SCAN+rVV10 without spin–orbit coupling or phonons, as the bare bands' conductivity masses, averaged over each edge's carriers at 300 K", "program": "The DFT code and BoltzTraP2 26.3.1", "known_error": "In our tests against HSE06 with spin–orbit coupling, r²SCAN's mean masses were 8% off for the electrons of 12 semiconductors and 13% off for the holes of nine, which were mostly too light."}, "notes": ["A carrier's mass is the harmonic mean over directions.", "The distance to the next band is the least at one k-point, among the states within 0.1 eV of the edge.", "Coordinates of k are in the reciprocal axes of the conventional cell.", "The remaining notes are on the crystal's structure and ground state.", "The gap in r²SCAN+rVV10 is typically 20 to 30% too narrow, by our tests."], "structure": {"cell": {"a": 6.068, "b": 14.427, "c": 6.06}, "sites": [["Rb", "4k", 0.25, 0.25, 0.2513], ["Mg", "2a", 0, 0, 0], ["Mg", "2b", 0, 0.5, 0], ["Mg", "2c", 0.5, 0, 0.5], ["Si", "2d", 0, 0, 0.5], ["As", "8l", 0.2268, 0.1017, 0.7268]], "relaxed_in": "r²SCAN+rVV10", "starting_structure": "a calculated one, made by putting other elements into a structure from the Materials Project or the Crystallography Open Database and relaxing it with the learned potential PET-OMat"}, "values": {"electron_mass_mₑ": 0.5, "electron_masses_by_direction_mₑ": {"along a": 0.34, "along c": 0.36, "along b": 3.8}, "electron_density_of_states_mass_mₑ": 1.1, "effective_density_of_conduction_states_at_300_K_per_cm3": 2.8e+19, "conduction_bottom_at": "near k = (0.52, 0.08, 0.5)", "distance_to_the_next_conduction_band_eV": 0.71, "hole_mass_mₑ": 0.84, "hole_masses_by_direction_mₑ": {"along b": 0.5, "along a": 0.93, "along c": 2.0}, "hole_density_of_states_mass_mₑ": 1.3, "effective_density_of_valence_states_at_300_K_per_cm3": 3.5e+19, "valence_top_at": "zone-boundary point k = (0, 0, 0.5)", "distance_to_the_next_valence_band_eV": 0.22}, "ground_state": {"method": "r²SCAN+rVV10", "program": "dft", "energy_above_hull_meV_per_atom": 0, "magnetic_order": "none"}, "run_times": {"this_property": ["r²SCAN+rVV10 single point with band energies, 2 runs (10 atoms, 36 k-points): 12 s (bands at 2 k-points) and 23 s (bands at 42 k-points) on 4 vCPUs (Intel Xeon).", "r²SCAN+rVV10 single point with band energies, 5 runs (10 atoms, 36 k-points): from 8 s (bands at 246 k-points) to 27 s (bands at 320 k-points) on 16 vCPUs, summing to 93 s.", "BoltzTraP2, band interpolation and Boltzmann transport (10 atoms, 5 bands, 754 irreducible k-points): 20 s on 4 vCPUs (AMD EPYC).", "Together these used 28 vCPU-minutes."]}}